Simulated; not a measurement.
{"formula": "Sc3Co2NiSn3", "space_group": "P-62m", "property": "optical response and colour of a metal", "method": {"name": "r²SCAN", "program": "dft", "known_error": "In our tests on 21 metals, its reflectance near 633 nm missed the measured one by 4 percentage points in the median, but by 19 to 28 in copper, TiN and AuAl₂, and in an earlier test by 38 in VN."}, "notes": ["The spectrum is that of independent particles, without local fields or spin–orbit coupling. The free electrons' damping isn't calculated, but taken as 0.1 eV. The transitions between bands are smeared by 0.1 eV, and their lifetimes, which would smooth peaks and dips, are left out.", "A reflectance is a flat surface's at normal incidence, and the colour is that of its mirror reflection in daylight. They and ε are means over polarisations. The film is free-standing and has that mean ε, and the sunlight is AM1.5G. The sphere is far smaller than the wavelength, and a value for a range is a mean over photon energy. The dip is the lowest clear local minimum from 390 to 750 nm, and its place is only rough.", "These are the figures of the magnetic order that is given, and can change much with that order. The plasma energy and colour can be far off if the moments are false.", "The lowest plasmon is taken as the first energy at which ε₁ rises through zero with an ε₂ under 2, or under 5 if that zero is sharp. The strongest peak of energy loss can lie far higher. Over 8 eV ε₁ often grazes zero, so the plasmon can be many eV wide, and another zero could have counted. Its energy hasn't been tested against measurement.", "The remaining notes are on the crystal's structure and ground state.", "r²SCAN puts the magnetic metals Cr, Fe and Co too low in energy beside many of their compounds, so one that has been made can seem unstable, most of all where that element is among its competing phases.", "r²SCAN can give a metal moments that are too large, or that the real one lacks, and can choose the wrong order."], "values": {"unscreened_plasma_energy_of_free_electrons_eV": 2.34, "least_unscreened_plasma_energy_over_polarisations_eV": 1.76, "polarisation_of_plasmon_and_onset": "along c", "lowest_plasmon_eV": 15.23, "interband_onset_eV": null, "reflectance_percent": {"450 nm": 49, "550 nm": 54, "633 nm": 53, "650 nm": 52}, "permittivity_at_633_nm": {"ε1": 11, "ε2": 26}, "dip_in_reflectance": {"wavelength_nm": 430, "reflectance_percent": 48}, "interband_ε2": {"0.5 eV": 12, "0.75 eV": 15, "1 eV": 25, "1.25 eV": 28, "1.5 eV": 25, "2 eV": 27, "3 eV": 17, "5 eV": 8.9}, "colour_CIELAB": {"L*": 78, "a*": -1, "b*": 4, "C*": 4}, "sunlight_absorbed_by_an_opaque_piece_percent": 48, "daylight_through_a_10_nm_film_percent": 19, "width_of_hyperbolic_range_eV": 0.0, "absorption_of_a_small_sphere_in_water_um2_per_um3": {"400 to 700 nm": 11, "700 to 1350 nm": 3.6}, "mean_interband_ε2_from_800_to_2500_nm": 21}, "structure": {"cell": {"a": 7.298, "c": 3.414}, "sites": [["Sc", "3f", 0.3949, 0, 0], ["Co", "2d", "1/3", "2/3", 0.5], ["Ni", "1a", 0, 0, 0], ["Sn", "3g", 0.727, 0, 0.5]], "relaxed_in": "r²SCAN", "starting_structure": "a calculated one from the Open Quantum Materials Database"}, "ground_state": {"method": "r²SCAN", "program": "dft", "energy_above_hull_meV_per_atom": 20, "magnetic_order": "antiferromagnetic"}, "notes_on_the_results": {"notes": ["The free electrons' plasma energy is 2.34 eV (1.8 across c and 3.2 along c). The plasmon is given for light polarised along c, where the crystal conducts best. That polarisation's ε₁ first rises through zero at 0.62 eV, but with an ε₂ of 14 that is too damped to count as a plasmon. The lowest zero that is sharp, or has little loss, is the plasmon at 15.23 eV.", "Up to 8 eV, the mean ε₂ of the transitions between bands has a local peak of 28 at 1.2 eV. For light polarised along c, the ε₂ of the transitions between bands is already over 1 at 0.3 eV, the lowest energy that is looked at, so no onset is given. A clear window, in which it stays under 1 just above the plasmon, is looked for only where the plasmon lies under 5 eV.", "At 633 nm, depending on the polarisation, it reflects 52% across c and 55% along c, a contrast of 2 points by the unrounded values.", "The absorption of a small sphere of it in water has no strong, clear peak between 0.5 and 5 eV, but rises to 60 μm² per μm³ by 5 eV. The sphere's plasmon needs ε₁ near −3.5 and a small ε₂.", "From 0.41 eV to 0.62 eV, ε₁ is negative for one polarisation and positive for another, and that is the widest of several such stretches. But to count as hyperbolic it has to be larger in size than ε₂ in both, and no such range is 0.05 eV wide. Within that stretch it comes nearest at 0.52 eV, where ε is 13 + 12i across c and −21 + 20i along c."]}, "run_times": {"this_property": ["r²SCAN single point with independent-particle optics (9 atoms, 735 k-points, 142 bands, k·p interpolation between the k-points, spin-polarised): 89 s on 16 vCPUs (AMD EPYC)."]}}